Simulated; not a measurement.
{"subject": "A step of wet etching: the Si–Si bond of Si(AsH₂)(SiH₃)(OH)–SiH₃, attacked in water by HF, with 3 further water molecules", "context": "The cluster is a free molecule that stands for one site of silicon with arsenic, with no lattice to hold it. The etchant is met in dilute HF. Clusters and etchants are crossed systematically, so this needn't be a workable etch, and one step's rate isn't a film's etch rate.", "cluster_smiles": "O[Si:1]([SiH3])([AsH2])[SiH3:2]", "etchant_smiles": "[FH:3]", "numbered_atoms": "1 is the centre, 2 leaves it, and 3 or an atom like it attacks. Protons on N, O, S and halogens are free to move, so the names are of the starting forms.", "total_charge": 0, "method": {"search": "A learned potential (OrbMol-v2), with a correction for the solvent that we fitted to DFT, searched at random for the complexes, intermediates and saddles, with protons passing directly or by way of the other molecules. It kept only paths on which the named etchant breaks the named bond, though a water may bind the centre too, and which leave the cluster's other bonds whole. So an attack by another of the molecules, on another bond or on a capping group may be faster. Most of that search ran on a quicker network that we taught to copy the potential, which then refined the lowest. All structures are closed shells, so no path by way of radicals, or of the solid's own electrons and holes, was searched.", "structures_and_vibrations": "B3LYP-D4 in PySCF, in a C-PCM continuum of water with SMD's radii (but at least 2 Å for metals), then converged the lowest candidates, followed each saddle downhill to both its ends by relaxations in short steps, and gave the vibrations, by differences of its forces. Its basis is def2-SVP on H to F, and def2-TZVP on heavier atoms without the main groups' f functions, with diffuse functions on N, chalcogens and halogens. Every structure, vibration and energy here is from DFT or beyond. ", "energies": "Final energies are single points by PySCF, in the def2-TZVPD basis with density fitting, in SMD's continuum of water at 25 °C, with SMD18's radii for Br and I and at least 2 Å for each metal. Elements past Kr have def2's scalar-relativistic core potentials, and there is no other relativity, no spin–orbit coupling and no counterpoise correction. The second continuum is C-PCM, with 1.2 times the van der Waals radii (1.32 Å for H, and at least 2.4 Å for metals) and no surface tensions. The values in a vacuum are on the same structures. There most ions with two or more negative charges don't bind their last electrons, which only the basis holds in. CCSD(T) is a composite estimate of its basis limit in a vacuum, with ωB97M-V's solvation energy added: Hartree–Fock in quadruple zeta, MP2's correlation extrapolated from triple and quadruple zeta (both by PySCF), and Psi4's DLPNO-CCSD(T) less its local MP2 in triple zeta, with its normal cut-offs, but for a tight one on pairs and looser ones on triples. The bases are jun-cc-pV(n+d)Z for H, B to F and Al to Cl, cc-pwCVnZ for the d block, and aug-cc-pwCVnZ less its highest diffuse shell for the heavier p block, with core potentials from Cu on. The d block's outer cores and the heavier p block's d shells are correlated, and other cores are frozen. On 14 small reactions of ours, the local approximation was 0.014 eV (0.6% of their mean size) from canonical CCSD(T) on average, and at most 0.04 eV (3%), and bound every complex a little too weakly.", "charges_and_bond_orders": "Charges, Wiberg's bond orders (both in intrinsic atomic orbitals) and frontier levels are ωB97M-V's in SMD. Atoms are numbered by their lines in that point's own structure, and angles are in degrees.", "free_energies": "A free energy adds to each method's energy the zero-point and thermal terms of a rigid rotor and harmonic oscillator, with Grimme's free-rotor entropy for soft modes, at 1 mol/L. Each state is the lowest arrangement that was found for it, with no symmetry number or entropy of conformers, so values are for one bond. Changes of conformer and of hydrogen bonds, the moves of protons away from an intermediate's centre or within the reactants' and products' complexes, and a metal's uptake of water are all taken to be fast.", "barriers_and_rates": "The barrier is the largest rise in free energy along the path, from the separate reactants, their complex, or any intermediate that is reached before that rise's top. B3LYP-D4, with estimated thermal terms, judges which minima off the path are so reached. But where such a minimum seemed deep enough to raise the barrier, and its way in lay within about 30 kJ/mol of that top, ωB97M-V at 25 °C settles it for all methods. Every method's barrier is along the path that is lowest by ωB97M-V, which needn't be its own lowest. Rates are Eyring's, with no tunnelling or recrossing. The continuum is that of pure water at 25 °C at every temperature, which is a rough stand-in for a hot or concentrated bath, and its own entropy is counted in the energy. Bringing molecules together costs a gas's entropy here, so a barrier from the separate reactants probably grows too fast with temperature, by roughly 15 kJ/mol in 100 K, and these rates give no reliable activation energy."}, "known_errors": "These calculations missed their check against measurements, in every method. On 31 measured rates of molecules in water, ωB97M-V's barriers are 13 kJ/mol (17%) off on average, which is over a hundredfold in rate. It orders 49 of 53 clearly different pairs of molecules' rates rightly, but its differences are about as far off as the measured ones are large. Against 19 etch rates of Si, Ge and their compounds, each taken as one site's barrier, it's 27 kJ/mol (30%) off, and orders only 16 of 21 clear pairs rightly, so it doesn't predict selectivities. Its 22 activation energies are 30 kJ/mol (51%) too low on average. No molecule tested an oxidation, fluoride's attack on Si, or any bond of Si or Ge but Si–O, and nothing tested HfO₂, ZrO₂, a low-k film or any III–V compound but AlN. For Si–Si and Si–H bonds, ωB97M-V's barriers are 4 kJ/mol (5%) off on average against five etch rates of silicon, in baths with no oxidant. In our own tests, three new searches in place of the one, with an earlier and less thorough way of following them up, moved 102 barriers by 4 kJ/mol (6%) on average, 13 of them by over 10, and by at most 26. Converging and vibrating the structures again in a triple-zeta basis on every atom moved 21 smaller cases' barriers by 1.2 kJ/mol (1.4%) on average, and by at most 4. The forces leave out the grid's response. Adding it, on a finer grid, moved 34 structures' free energies by 0.3 kJ/mol on average (0.4% of a typical barrier), and by at most 3.", "separate_reactants": {"about": "The zero of every level is the cluster alone at 1 mol/L, and the etchant together with its waters at 1 mol/L, each in the continuum.", "cluster": {"centre": "Si2", "centre's_charge": 0.63, "centre's_neighbours": [{"atoms": "Si2–Si4", "group": "SiH₃, which leaves", "length_ang": 2.354, "bond_order": 0.95, "charge": 0.35}, {"atoms": "Si2–O1", "group": "OH", "length_ang": 1.679, "bond_order": 0.74, "charge": -0.9, "hydrogen_bonds_accepted": 0, "angle_from_the_leaving_atom": 111}, {"atoms": "Si2–Si3", "group": "SiH₃", "length_ang": 2.343, "bond_order": 0.96, "charge": 0.38, "angle_from_the_leaving_atom": 112}, {"atoms": "Si2–As5", "group": "AsH₂", "length_ang": 2.394, "bond_order": 0.95, "charge": -0.07, "angle_from_the_leaving_atom": 107}], "highest_filled_eV": -8.806, "lowest_empty_eV": 0.796}, "etchant_with_its_waters": {"molecules": "HF + 3 H₂O", "highest_filled_eV": -11.694}}, "mechanism": "associative: the centre takes a new group, and the bond breaks afterwards", "lowest_path_found": [{"point": "the reactants' complex", "molecules": "AsSi₃H₉O + HF + 3 H₂O", "free_energy_at_25_C_kJ_per_mol": {"ωB97M-V": 19.1, "PBE0-D3(BJ)": 11.9, "r²SCAN-D4": 14.2, "LC-ωPBE-D3(BJ)": 16.1, "ωB97M-V in C-PCM": 21.7}, "energy_without_thermal_terms_by_ωB97M-V_kJ_per_mol": -33.2, "centre": "Si2", "centre's_charge": 0.61, "centre's_neighbours": [{"atoms": "Si2–Si5", "group": "SiH₃, which leaves", "length_ang": 2.349, "bond_order": 0.95, "charge": 0.36}, {"atoms": "Si2–O1", "group": "OH", "length_ang": 1.674, "bond_order": 0.74, "charge": -0.89, "hydrogen_bonds_accepted": 1, "angle_from_the_leaving_atom": 110}, {"atoms": "Si2–Si3", "group": "SiH₃", "length_ang": 2.347, "bond_order": 0.97, "charge": 0.38, "angle_from_the_leaving_atom": 113}, {"atoms": "Si2–As4", "group": "AsH₂", "length_ang": 2.396, "bond_order": 0.94, "charge": -0.07, "angle_from_the_leaving_atom": 110}], "imaginary_modes_counted_as_real_per_cm": ["13i"]}, {"point": "saddle 1", "what": "Between the two ends of its descents, Si2–F6 forms, H22 moves from F6 to O8 and H23 moves from O8 to O7.", "unstable_mode_per_cm": "414i", "that_mode_mostly_changes": ["O7–H23", "O8–H23"], "free_energy_at_25_C_kJ_per_mol": {"ωB97M-V": 58.1, "PBE0-D3(BJ)": 58.4, "r²SCAN-D4": 50.8, "LC-ωPBE-D3(BJ)": 58.6, "ωB97M-V in C-PCM": 63.7}, "energy_without_thermal_terms_by_ωB97M-V_kJ_per_mol": 0.8, "centre": "Si2", "centre's_charge": 0.79, "centre's_neighbours": [{"atoms": "Si2–Si5", "group": "SiH₃, which leaves", "length_ang": 2.348, "bond_order": 0.93, "charge": 0.32}, {"atoms": "Si2–O1", "group": "OH", "length_ang": 1.709, "bond_order": 0.68, "charge": -0.86, "hydrogen_bonds_accepted": 1, "angle_from_the_leaving_atom": 120}, {"atoms": "Si2–Si3", "group": "SiH₃", "length_ang": 2.352, "bond_order": 0.93, "charge": 0.35, "angle_from_the_leaving_atom": 119}, {"atoms": "Si2–As4", "group": "AsH₂", "length_ang": 2.505, "bond_order": 0.75, "charge": -0.26, "angle_from_the_leaving_atom": 96}, {"atoms": "Si2–F6", "group": "F", "length_ang": 1.948, "bond_order": 0.29, "charge": -0.64, "hydrogen_bonds_accepted": 1, "angle_from_the_leaving_atom": 90}], "other_changing_bonds": [{"atoms": "F6–H22", "length_ang": 1.502, "bond_order": 0.16}, {"atoms": "O7–H23", "length_ang": 1.245, "bond_order": 0.39}, {"atoms": "O8–H23", "length_ang": 1.173, "bond_order": 0.45}]}, {"point": "intermediate 1", "what": "an adduct", "molecules": "AsSi₃H₉OF⁻ + H₃O⁺ + 2 H₂O", "free_energy_at_25_C_kJ_per_mol": {"ωB97M-V": 46.1, "PBE0-D3(BJ)": 47.2, "r²SCAN-D4": 41.7, "LC-ωPBE-D3(BJ)": 51.5, "ωB97M-V in C-PCM": 52.5}, "energy_without_thermal_terms_by_ωB97M-V_kJ_per_mol": -13.3, "centre": "Si2", "centre's_charge": 0.87, "centre's_neighbours": [{"atoms": "Si2–Si5", "group": "SiH₃, which leaves", "length_ang": 2.35, "bond_order": 0.93, "charge": 0.32}, {"atoms": "Si2–O1", "group": "OH", "length_ang": 1.725, "bond_order": 0.65, "charge": -0.84, "hydrogen_bonds_accepted": 1, "angle_from_the_leaving_atom": 119}, {"atoms": "Si2–Si3", "group": "SiH₃", "length_ang": 2.349, "bond_order": 0.94, "charge": 0.34, "angle_from_the_leaving_atom": 119}, {"atoms": "Si2–As4", "group": "AsH₂", "length_ang": 2.623, "bond_order": 0.65, "charge": -0.35, "angle_from_the_leaving_atom": 88}, {"atoms": "Si2–F6", "group": "F", "length_ang": 1.781, "bond_order": 0.39, "charge": -0.64, "hydrogen_bonds_accepted": 1, "angle_from_the_leaving_atom": 93}], "imaginary_modes_counted_as_real_per_cm": ["22i"]}, {"point": "saddle 2", "what": "Between the two ends of its descents, Si2–Si5 breaks, H22 moves from O1 to Si5 and H24 moves from O8 to O1.", "unstable_mode_per_cm": "80i", "that_mode_mostly_changes": ["Si2–Si5", "Si5–H22"], "free_energy_at_25_C_kJ_per_mol": {"ωB97M-V": 94.4, "PBE0-D3(BJ)": 97.9, "r²SCAN-D4": 97.0, "LC-ωPBE-D3(BJ)": 111.7, "ωB97M-V in C-PCM": 107.6}, "energy_without_thermal_terms_by_ωB97M-V_kJ_per_mol": 35.3, "centre": "Si2", "centre's_charge": 1.15, "centre's_neighbours": [{"atoms": "Si2–Si5", "group": "SiH₃, which leaves", "length_ang": 3.444, "bond_order": 0.14, "charge": -0.25}, {"atoms": "Si2–O1", "group": "OH", "length_ang": 1.682, "bond_order": 0.68, "charge": -0.87, "hydrogen_bonds_accepted": 1, "angle_from_the_leaving_atom": 72}, {"atoms": "Si2–Si3", "group": "SiH₃", "length_ang": 2.346, "bond_order": 0.93, "charge": 0.34, "angle_from_the_leaving_atom": 77}, {"atoms": "Si2–As4", "group": "AsH₂", "length_ang": 2.377, "bond_order": 0.93, "charge": -0.08, "angle_from_the_leaving_atom": 84}, {"atoms": "Si2–F6", "group": "F", "length_ang": 1.648, "bond_order": 0.58, "charge": -0.6, "hydrogen_bonds_accepted": 0, "angle_from_the_leaving_atom": 170}], "other_changing_bonds": [{"atoms": "Si5–H22", "length_ang": 2.473, "bond_order": 0.09}]}, {"point": "the products' complex", "molecules": "AsSi₂H₆OF + SiH₄ + 3 H₂O", "free_energy_at_25_C_kJ_per_mol": {"ωB97M-V": -89.6, "PBE0-D3(BJ)": -65.2, "r²SCAN-D4": -78.6, "LC-ωPBE-D3(BJ)": -74.7, "ωB97M-V in C-PCM": -89.0}, "energy_without_thermal_terms_by_ωB97M-V_kJ_per_mol": -137.5, "centre": "Si2", "centre's_charge": 1.2, "centre's_neighbours": [{"atoms": "Si2–Si5", "group": "SiH₄, which leaves", "length_ang": 4.225, "bond_order": 0, "charge": 0.57}, {"atoms": "Si2–O1", "group": "OH", "length_ang": 1.636, "bond_order": 0.8, "charge": -0.89, "hydrogen_bonds_accepted": 1}, {"atoms": "Si2–Si3", "group": "SiH₃", "length_ang": 2.348, "bond_order": 0.93, "charge": 0.34}, {"atoms": "Si2–As4", "group": "AsH₂", "length_ang": 2.374, "bond_order": 0.94, "charge": -0.09}, {"atoms": "Si2–F6", "group": "F", "length_ang": 1.643, "bond_order": 0.59, "charge": -0.6, "hydrogen_bonds_accepted": 0}]}], "barrier": {"at_25_C_kJ_per_mol": {"ωB97M-V": 94.4, "PBE0-D3(BJ)": 97.9, "r²SCAN-D4": 97.0, "LC-ωPBE-D3(BJ)": 111.7, "ωB97M-V in C-PCM": 107.6}, "range_over_the_methods_kJ_per_mol": 17.3, "that_range_as_percent_of_ωB97M-V's_barrier": 18, "by_ωB97M-V_it_runs": "from the separate reactants to saddle 2", "its_parts_by_ωB97M-V_kJ_per_mol": {"energy_in_a_vacuum": 73.1, "the_continuum": -37.7, "zero_point_energy": 6.2, "thermal_enthalpy": -0.6, "minus_T_times_entropy": 53.5}, "the_same_rise_by_the_structures'_B3LYP-D4_kJ_per_mol": 111.0}, "rates": [{"celsius": 25, "barrier_by_ωB97M-V_kJ_per_mol": 94.4, "log10_of_the_rate_per_second_with_1_mol_per_L_of_etchant": {"ωB97M-V": -3.7, "PBE0-D3(BJ)": -4.4, "r²SCAN-D4": -4.2, "LC-ωPBE-D3(BJ)": -6.8, "ωB97M-V in C-PCM": -6.1}, "log10_of_the_dilute_rate_constant_from_the_separate_reactants_by_ωB97M-V_L_per_mol_s": -3.7}, {"celsius": 80, "barrier_by_ωB97M-V_kJ_per_mol": 104.6, "log10_of_the_rate_per_second_with_1_mol_per_L_of_etchant": {"ωB97M-V": -2.6, "PBE0-D3(BJ)": -3.1, "r²SCAN-D4": -3.0, "LC-ωPBE-D3(BJ)": -5.2, "ωB97M-V in C-PCM": -4.6}}], "another_path": {"mechanism": "associative: the centre takes a new group, and the bond breaks afterwards", "points": ["the reactants' complex", "saddle 1", "intermediate 1", {"point": "saddle 3", "what": "Between the two ends of its descents, Si2–Si5 breaks.", "unstable_mode_per_cm": "51i", "that_mode_mostly_changes": ["Si2–Si5"], "free_energy_at_25_C_kJ_per_mol": {"ωB97M-V": 96.8, "PBE0-D3(BJ)": 98.5, "r²SCAN-D4": 96.6, "LC-ωPBE-D3(BJ)": 113.6, "ωB97M-V in C-PCM": 110.1}, "energy_without_thermal_terms_by_ωB97M-V_kJ_per_mol": 41.1, "centre": "Si2", "centre's_charge": 1.19, "centre's_neighbours": [{"atoms": "Si2–Si5", "group": "SiH₃, which leaves", "length_ang": 3.604, "bond_order": 0.09, "charge": -0.26}, {"atoms": "Si2–O1", "group": "OH", "length_ang": 1.666, "bond_order": 0.71, "charge": -0.89, "hydrogen_bonds_accepted": 1, "angle_from_the_leaving_atom": 66}, {"atoms": "Si2–Si3", "group": "SiH₃", "length_ang": 2.35, "bond_order": 0.92, "charge": 0.33, "angle_from_the_leaving_atom": 76}, {"atoms": "Si2–As4", "group": "AsH₂", "length_ang": 2.382, "bond_order": 0.92, "charge": -0.09, "angle_from_the_leaving_atom": 83}, {"atoms": "Si2–F6", "group": "F", "length_ang": 1.64, "bond_order": 0.6, "charge": -0.59, "hydrogen_bonds_accepted": 0, "angle_from_the_leaving_atom": 167}]}, {"point": "intermediate 2", "what": "an intermediate with the bond broken and a new group on the centre", "molecules": "AsSi₂H₆OF + SiH₃⁻ + H₃O⁺ + 2 H₂O", "free_energy_at_25_C_kJ_per_mol": {"ωB97M-V": 78.8, "PBE0-D3(BJ)": 79.4, "r²SCAN-D4": 71.2, "LC-ωPBE-D3(BJ)": 93.0, "ωB97M-V in C-PCM": 93.0}, "energy_without_thermal_terms_by_ωB97M-V_kJ_per_mol": 29.4, "centre": "Si2", "centre's_charge": 1.2, "centre's_neighbours": [{"atoms": "Si2–Si5", "group": "SiH₃, which leaves", "length_ang": 4.184, "bond_order": 0, "charge": -0.24}, {"atoms": "Si2–O1", "group": "OH", "length_ang": 1.648, "bond_order": 0.77, "charge": -0.89, "hydrogen_bonds_accepted": 1, "angle_from_the_leaving_atom": 45}, {"atoms": "Si2–Si3", "group": "SiH₃", "length_ang": 2.353, "bond_order": 0.92, "charge": 0.32, "angle_from_the_leaving_atom": 68}, {"atoms": "Si2–As4", "group": "AsH₂", "length_ang": 2.369, "bond_order": 0.95, "charge": -0.08, "angle_from_the_leaving_atom": 135}, {"atoms": "Si2–F6", "group": "F", "length_ang": 1.64, "bond_order": 0.59, "charge": -0.59, "hydrogen_bonds_accepted": 0, "angle_from_the_leaving_atom": 115}]}, {"point": "saddle 4", "what": "Between the two ends of its descents, H10 moves from O1 to Si5 and H22 moves from O8 to O1.", "unstable_mode_per_cm": "261i", "that_mode_mostly_changes": ["Si5–H10", "O1–H10"], "free_energy_at_25_C_kJ_per_mol": {"ωB97M-V": 77.0, "PBE0-D3(BJ)": 76.7, "r²SCAN-D4": 65.8, "LC-ωPBE-D3(BJ)": 89.4, "ωB97M-V in C-PCM": 89.3}, "energy_without_thermal_terms_by_ωB97M-V_kJ_per_mol": 35.9, "note": "By ωB97M-V, with the thermal terms, it lies under a neighbouring minimum, and so is no barrier from that side.", "centre": "Si2", "centre's_charge": 1.19, "centre's_neighbours": [{"atoms": "Si2–Si5", "group": "SiH₃, which leaves", "length_ang": 4.12, "bond_order": 0, "charge": -0.15}, {"atoms": "Si2–O1", "group": "OH", "length_ang": 1.644, "bond_order": 0.78, "charge": -0.89, "hydrogen_bonds_accepted": 1, "angle_from_the_leaving_atom": 43}, {"atoms": "Si2–Si3", "group": "SiH₃", "length_ang": 2.353, "bond_order": 0.92, "charge": 0.32, "angle_from_the_leaving_atom": 70}, {"atoms": "Si2–As4", "group": "AsH₂", "length_ang": 2.37, "bond_order": 0.95, "charge": -0.08, "angle_from_the_leaving_atom": 136}, {"atoms": "Si2–F6", "group": "F", "length_ang": 1.641, "bond_order": 0.59, "charge": -0.6, "hydrogen_bonds_accepted": 0, "angle_from_the_leaving_atom": 113}], "other_changing_bonds": [{"atoms": "O1–H10", "length_ang": 1.111, "bond_order": 0.52}, {"atoms": "O1–H22", "length_ang": 1.477, "bond_order": 0.21}, {"atoms": "Si5–H10", "length_ang": 2.013, "bond_order": 0.37}, {"atoms": "O8–H22", "length_ang": 1.044, "bond_order": 0.62}]}, "the products' complex"], "barrier_at_25_C_kJ_per_mol": {"ωB97M-V": 96.8, "PBE0-D3(BJ)": 98.5, "r²SCAN-D4": 96.6, "LC-ωPBE-D3(BJ)": 113.6, "ωB97M-V in C-PCM": 110.1}}, "net_reaction": {"about": "That bond's reaction with the neutral reagent, between separate molecules in the continuum with no explicit water, each at 1 mol/L but for water, which is pure. Against eight measured equilibria, ωB97M-V's net reactions are 28 kJ/mol (109%) too favourable for the four in which HF replaces a borate's OH, and 6 (47%) off on average for the rest. Against the NBS tables (Wagman et al., J. Phys. Chem. Ref. Data 11, Suppl. 2, 1982), ωB97M-V in SMD hydrates a lone HF 14 kJ/mol (43%) too weakly, and a water 4 kJ/mol (16%) too strongly, which by itself makes the side with HF too high.", "smiles": "F + O[Si]([SiH3])([SiH3])[AsH2] >> O[Si](F)([SiH3])[AsH2] + [SiH4]", "free_energy_at_25_C_kJ_per_mol": {"ωB97M-V": -140.8, "PBE0-D3(BJ)": -115.4, "r²SCAN-D4": -134.1, "LC-ωPBE-D3(BJ)": -123.8, "CCSD(T)": -133.2, "ωB97M-V in C-PCM": -141.6}, "energy_without_thermal_terms_by_ωB97M-V_kJ_per_mol": -134.0}, "other_saddles_or_held_points": {"about": "These are the structures' own B3LYP-D4 energies, with no thermal terms, above the reactants' complex. None is on the paths above.", "list": [{"between": ["the reactants' complex", "an adduct"], "is_a_saddle": true, "energy_kJ_per_mol": 70.8, "changing_bonds_ang": ["O–H 1.56", "Si–F 1.97", "F–H 1.49", "O–H 1.20", "O–H 1.22", "O–H 1.02"]}, {"between": ["the products' complex", "an adduct"], "is_a_saddle": true, "energy_kJ_per_mol": 104.8, "changing_bonds_ang": ["O–H 1.48", "Si–Si 3.33", "Si–H 2.53", "O–H 1.46", "O–H 1.04", "O–H 1.05"]}, {"between": ["intermediate 2", "an adduct"], "is_a_saddle": true, "energy_kJ_per_mol": 107.6, "changing_bonds_ang": ["O–H 1.49", "Si–Si 3.28", "O–H 1.04"]}]}, "starts_in_the_search": 8385, "series": ["Si(SiH₃)(OH)R–SiH₃, in which what changes is the group R on the centre", "Si(AsH₂)(SiH₃)(OH)–SiH₃ with each etchant"], "structures_ang": {"the separate cluster": ["O -0.604 0.955 -1.880", "Si -0.245 0.075 -0.496", "Si -0.533 1.563 1.290", "Si 1.954 -0.762 -0.576", "As -1.723 -1.800 -0.321", "H -0.540 0.503 -2.735", "H 0.369 2.744 1.198", "H -0.238 0.842 2.557", "H -1.940 2.046 1.335", "H 2.278 -1.454 0.701", "H 2.108 -1.738 -1.690", "H 2.938 0.335 -0.781", "H -1.033 -2.283 0.953", "H -2.791 -1.025 0.446"], "the reactants' complex": ["O 0.529 -0.556 -0.975", "Si -0.663 0.610 -0.811", "Si 0.248 2.609 -1.637", "As -1.145 0.925 1.515", "Si -2.607 -0.039 -1.959", "F 1.113 -2.645 2.597", "O -0.051 -2.903 0.140", "O 2.939 0.000 0.215", "O 1.931 -0.391 2.652", "H 0.318 -1.456 -0.592", "H 1.414 3.027 -0.813", "H 0.701 2.449 -3.045", "H -0.780 3.682 -1.586", "H -2.068 2.109 1.243", "H -2.287 -0.085 1.547", "H -3.110 -1.324 -1.401", "H -2.372 -0.224 -3.417", "H -3.660 0.996 -1.778", "H 1.470 -1.669 2.628", "H 0.315 -2.859 1.051", "H -1.010 -2.992 0.256", "H 3.161 0.925 0.031", "H 2.114 -0.175 -0.301", "H 1.147 0.189 2.679", "H 2.354 -0.202 1.763"], "saddle 1": ["O 0.838 1.347 -0.385", "Si -0.212 0.250 -1.170", "Si -1.646 0.988 -2.882", "As 1.666 -0.402 -2.693", "Si -0.549 -1.888 -0.260", "F -1.583 0.971 0.011", "O 0.626 -0.355 3.133", "O -1.400 0.812 2.517", "O 2.510 0.141 1.394", "H 0.374 1.935 0.233", "H -1.213 0.551 -4.239", "H -3.049 0.521 -2.697", "H -1.679 2.480 -2.895", "H 2.440 -1.283 -1.711", "H 0.941 -1.594 -3.316", "H -0.909 -2.825 -1.362", "H 0.707 -2.402 0.356", "H -1.618 -2.002 0.776", "H -1.367 1.714 2.878", "H 0.465 -1.313 3.125", "H 1.378 -0.179 2.474", "H -1.487 0.894 1.508", "H -0.410 0.248 2.797", "H 3.168 0.774 1.720", "H 2.008 0.619 0.687"], "intermediate 1": ["O -0.611 -1.335 -0.005", "Si 0.977 -0.690 -0.206", "Si 2.868 -2.083 -0.250", "As 0.831 -1.003 -2.806", "Si 1.233 1.618 -0.571", "F 1.015 -0.509 1.566", "O -2.985 1.987 -0.359", "O -2.349 0.072 1.252", "O -0.702 0.984 2.981", "H -0.992 -1.642 -0.843", "H 3.930 -1.421 -1.059", "H 3.463 -2.408 1.079", "H 2.558 -3.379 -0.919", "H -0.456 -0.197 -2.994", "H 0.075 -2.333 -2.758", "H 1.610 2.422 0.627", "H -0.043 2.194 -1.088", "H 2.268 1.867 -1.614", "H -1.788 0.483 2.010", "H -2.193 2.249 -0.859", "H -3.625 1.707 -1.033", "H -1.692 -0.531 0.742", "H -2.615 0.826 0.615", "H -0.822 0.658 3.887", "H 0.045 0.463 2.605"], "saddle 2": ["O 1.255 1.066 0.028", "Si -0.335 1.615 0.070", "Si -0.891 2.715 2.066", "As -1.871 0.088 -0.910", "Si 0.028 -0.843 2.455", "F -0.237 2.771 -1.101", "O 0.994 -2.788 -0.609", "O 1.894 -0.708 -1.791", "O 0.268 -0.256 -3.723", "H 0.635 -2.531 0.267", "H 0.300 2.869 2.941", "H -1.411 4.081 1.758", "H -1.953 1.977 2.788", "H -2.984 1.131 -0.914", "H -2.312 -0.529 0.407", "H 0.816 -1.236 3.698", "H -1.364 -0.880 3.062", "H -0.021 -2.242 1.827", "H 0.237 -0.957 -4.394", "H 1.668 -3.461 -0.417", "H -0.602 -0.286 -3.282", "H 1.336 0.481 0.826", "H 1.276 -0.549 -2.596", "H 1.710 0.039 -1.133", "H 1.567 -1.567 -1.324"], "the products' complex": ["O -0.598 -0.734 0.218", "Si -0.485 -0.759 1.849", "Si -1.535 1.171 2.675", "As 1.735 -1.212 2.556", "Si 1.907 1.476 -0.821", "F -1.358 -2.043 2.388", "O -1.967 0.622 -1.735", "O 0.675 -2.233 -1.507", "O -0.553 -0.905 -3.552", "H -2.908 0.393 -1.697", "H -1.660 1.068 4.152", "H -2.891 1.335 2.085", "H -0.714 2.363 2.343", "H 2.111 0.263 2.485", "H 1.327 -1.125 4.024", "H 1.116 1.984 0.324", "H 1.045 1.367 -2.021", "H 3.015 2.424 -1.104", "H 1.625 -2.043 -1.498", "H -1.566 0.189 -0.946", "H 0.035 -0.313 -4.046", "H 2.478 0.149 -0.491", "H -1.095 -0.307 -2.980", "H 0.325 -1.787 -2.322", "H -0.062 -1.346 -0.379"], "saddle 3": ["O -1.457 -1.019 0.148", "Si -0.848 -0.731 1.671", "Si -2.008 0.953 2.830", "As 1.527 -0.557 1.647", "Si -0.630 2.115 -0.529", "F -1.167 -2.166 2.400", "O 2.061 -1.477 -1.551", "O -0.130 -2.697 -1.531", "O 1.870 0.672 -2.898", "H 1.968 -0.605 -2.104", "H -1.227 2.214 2.809", "H -2.199 0.545 4.250", "H -3.345 1.188 2.226", "H 1.550 0.853 2.210", "H 1.711 -1.231 3.001", "H 0.491 2.818 0.220", "H -1.586 3.296 -0.629", "H -0.027 2.268 -1.932", "H 1.157 1.249 -2.549", "H 2.175 -1.207 -0.607", "H 1.629 0.504 -3.824", "H -1.386 -0.138 -0.329", "H 1.143 -1.996 -1.589", "H -0.573 -2.714 -2.395", "H -0.701 -2.137 -0.944"], "intermediate 2": ["O -0.582 -1.282 -0.288", "Si 1.002 -1.506 -0.685", "Si 1.803 0.128 -2.176", "As 2.203 -1.778 1.339", "Si -2.024 1.068 -2.000", "F 1.088 -2.947 -1.462", "O -0.303 1.995 0.804", "O -1.331 -1.541 2.289", "O -0.602 0.741 2.964", "H -1.060 -0.488 -0.732", "H 3.204 -0.223 -2.535", "H 1.805 1.449 -1.498", "H 0.998 0.209 -3.422", "H 2.124 -0.276 1.599", "H 3.551 -1.673 0.632", "H -2.278 0.227 -3.239", "H -1.455 2.304 -2.676", "H -3.440 1.562 -1.758", "H -0.748 -2.215 2.676", "H -0.769 1.548 0.048", "H 0.632 2.028 0.539", "H -1.111 -1.529 1.319", "H -0.922 -0.247 2.724", "H -1.306 1.178 3.474", "H -0.477 1.266 2.065"], "saddle 4": ["O -0.596 -1.168 -0.278", "Si 0.971 -1.487 -0.662", "Si 1.830 0.088 -2.184", "As 2.168 -1.771 1.363", "Si -2.030 0.990 -2.016", "F 1.005 -2.946 -1.415", "O -0.132 2.071 0.867", "O -1.515 -1.389 2.057", "O -0.531 0.635 3.093", "H -1.111 -0.361 -0.840", "H 1.831 1.427 -1.539", "H 1.053 0.151 -3.449", "H 3.234 -0.285 -2.506", "H 2.192 -0.262 1.583", "H 3.515 -1.774 0.646", "H -2.198 0.402 -3.401", "H -1.476 2.352 -2.382", "H -3.466 1.366 -1.713", "H -1.137 -2.189 2.465", "H -0.611 1.615 0.146", "H 0.794 2.071 0.577", "H -1.158 -1.339 1.077", "H -1.110 -0.534 2.561", "H -1.161 1.119 3.650", "H -0.360 1.217 2.299"]}, "run_times": ["search by a learned potential (OrbMol-v2) plus a model of solvation (25 atoms): 660 s on 32 vCPUs (Intel Xeon).", "convergence of saddles, with the descents to their ends, by B3LYP-D4 in C-PCM water, in PySCF, 7 runs (25 atoms): 399 to 1,379 s each on 8 vCPUs (AMD EPYC).", "relaxation of the lowest candidates by B3LYP-D4 in C-PCM water, in PySCF, 4 runs (25 atoms): 459 to 663 s each on 8 vCPUs (AMD EPYC, Intel Xeon).", "vibrations by B3LYP-D4 in C-PCM water, in PySCF, 9 runs (14 to 25 atoms): 140 to 1,144 s each on 16 vCPUs (AMD EPYC, Intel Xeon).", "def2-TZVPD single points in PySCF, in four functionals in SMD water, and in ωB97M-V also in C-PCM and a vacuum, 15 runs (2 to 25 atoms): 11 to 886 s each on 4 vCPUs (AMD EPYC, Intel Xeon).", "search by a learned potential (OrbMol-v2) plus a model of solvation, 3 runs (11 to 14 atoms): 17 to 238 s each on 16 vCPUs (AMD EPYC).", "relaxation of the lowest candidates by B3LYP-D4 in C-PCM water, in PySCF, 5 runs (2 to 14 atoms): 12 to 139 s each on 4 vCPUs (AMD EPYC).", "vibrations by B3LYP-D4 in C-PCM water, in PySCF, 4 runs (2 to 11 atoms): 7 to 224 s each on 4 vCPUs (AMD EPYC).", "search by a learned potential (OrbMol-v2) plus a model of solvation, 2 runs (2 to 5 atoms): 11 to 16 s each on 4 vCPUs (AMD EPYC)."]}